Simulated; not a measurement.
{"subject": "Segregation of Cl in place of Ir to the metastable form of the coincidence interface of IrAl(110) with O-terminated α-quartz SiO2(0001)", "series": ["Guests in place of Ir at the metastable form of the coincidence interface of IrAl(110) with O-terminated α-quartz SiO2(0001), in which the guest changes", "Cl in place of Ir at the interfaces of IrAl (CsCl type), in which the other material or the faces that meet changes"], "method": "Plane-wave PAW r²SCAN, at a cutoff of 570 eV, with no spin–orbit coupling, zero-point energy or entropy. The periodic cell has 228 sites and one guest for every 1.27 nm² of the interface, 8.5 Å from its images. Its size is fixed, and its second interface, whose atoms are held, is 12.9 Å away across the IrAl. The learned potential PET-MAD proposed forms at the interface from 61 starts. r²SCAN relaxed 6 of those forms, mostly the likeliest to be lowest. The perfect crystal, in a cell of 128 sites, was searched likewise. Throughout, the perfect crystal included, the guest replaces one Ir atom. It may prefer another sort of site, which isn't compared here. A guest beside a vacancy wasn't tried, and a large one may lie lower there. Nor was it tried on the sites of the SiO2 or inside that, where it may lie lower. Relaxations ran to 0.015 eV/Å, looser than the program's default, on 3 k-points with a Gaussian smearing of 0.25 eV. Each energy is a single point on 19 k-points, at a smearing of 0.15 eV, with a search for lower electronic states, extrapolated to no smearing. In those the program solves a few k-points and interpolates to the rest, which isn't its default, and the search's trials take a coarser mesh. The other cells' meshes are about as dense. The other methods are such single points on r²SCAN's lowest structures, scaled to their own volume of IrAl: PBEsol (510 eV, lengths × 0.9984) and RPBE (510 eV, lengths × 1.0128). Neighbours are an element's atoms up to 1.25 times as far as its nearest. A segregation energy is a form's energy less that of the guest's lowest form in the perfect crystal, so a negative one means that the interface binds it. The perfect crystal's lowest form was also relaxed in r²SCAN in a cell of 432 sites. That changes its lowest energy by -0.22 eV in r²SCAN, and the segregation energies count from there. PBEsol and RPBE take r²SCAN's change. Whether the guest would dissolve or precipitate isn't tested.", "known_errors": "In our tests on 6 cases at interfaces, twice the area moved the lowest segregation energy by 0.04 eV on average (8% of the mean size, and at most 0.11 eV), and the change in the work of separation by 0.07 eV on average (8% of the mean size, and at most 0.18 eV). Harder searches on other potentials found a form over 0.05 eV lower, in the bulk or at the interface, in none of 20 random cases, and on the faces in 4 of 20. None of those tests had a compound wire or SiO2. Perfect IrAl is barely stable against vacancies, and in r²SCAN slightly unstable. ", "lab_check": "Too few measurements could be compared to pass or fail our segregation energies at interfaces. Against the only one, a loosely measured enthalpy at Al's interface with Al₂O₃, r²SCAN bound the guest too weakly, by 57% of the measured size.", "clean_interface": {"method": "r²SCAN", "surface_cells_of_wire_and_partner": [10, 6], "angle_between_their_shortest_lattice_vectors_deg": 0.0, "wire_strain_percent": 0, "partner_principal_strains_percent": [1.4, -0.6], "wire_thickness_A": 12.9, "partner_thickness_A": 11.5, "wire_atoms_in_a_full_layer": 20, "wire_atoms_added_at_the_interface": 6, "wires_outer_layers": [{"atoms": 6, "spacing_from_the_partners_first_layer_A": 0.52}, {"atoms": 20, "spacing_from_the_partners_first_layer_A": 2.44}], "pairs_across_the_interface": {"Al-O": {"shortest_A": 1.7, "within_2.24_A": {"pairs_per_nm2": 13.4, "mean_A": 1.83}}, "Al-Si": {"shortest_A": 3.05}, "Ir-O": {"shortest_A": 2.27, "within_2.48_A": {"pairs_per_nm2": 0.8, "mean_A": 2.27}}, "Ir-Si": {"shortest_A": 3.68}}, "work_of_separation_J_m2": 6.34, "parted_face": "The faces keep the interface's own arrangement or number of atoms, so they aren't both perfect.", "work_of_adhesion_against_a_perfect_face_J_m2": 5.12, "work_of_parting_one_layer_within_the_wire_J_m2": 3.81, "bonds_that_the_partners_bare_face_formed_A": {"O-O": [1.61, 1.61, 1.61, 1.61, 1.62, 1.62]}, "partner": "Every layer of it has distorted, by 0.19 to 0.88 Å.", "found_by": "learned potentials' searches over translations and the number of the wire's formula units, with the lowest forms relaxed in r²SCAN. The orientation and termination were chosen, and the interface was kept sharp.", "antisites": "The clean interface already has Ir on sites of the crystal's Al (1.3 to 1.4 Å from the plane). Sites here are named by their atoms in the clean cell. So a guest or vacancy in such an atom's place is really on the other sublattice, and its binding includes that antisite's removal, while the other element in its place restores the crystal's order."}, "doubts": ["Some of these results are doubtful; see the notes after them."], "in_the_perfect_crystal": [{"form": "in place of Ir", "r²SCAN": {"site_without_the_guest": {"neighbours": "8 Al at a mean 2.59 Å and 6 Ir at a mean 2.99 Å", "Voronoi_volume_A3": 13.4}, "guest_off_that_site_A": 0.64, "guest_to_neighbours_A": {"Al": [2.35, 2.37, 2.39, 2.41, 2.91, 2.93], "Ir": [2.48]}, "guest_Voronoi_volume_A3": 13.5, "largest_move_of_the_host_A": 0.12, "guest_Bader_charge_e": -1.1}}], "at_the_interface": [{"form": "off its site, on the plane, with one Ir site (the roomiest) left empty 1.8 Å away", "such_places_per_nm2": 0.79, "r²SCAN": {"site_without_the_guest": {"neighbours": "6 Ir at a mean 2.69 Å and 5 Al at a mean 2.94 Å", "Voronoi_volume_A3": 17.8}, "guest_off_that_site_A": 1.76, "guest_to_neighbours_A": {"Ir": [2.39, 2.42], "O": [3.03, 3.05, 3.11, 3.14, 3.25, 3.59], "Al": [3.24, 3.29, 3.29, 3.35, 3.4, 3.45, 3.78], "Si": [3.3, 3.72, 4.08]}, "guest_Voronoi_volume_A3": 21.2, "largest_move_of_the_host_A": 0.16, "guest_Bader_charge_e": -0.45, "segregation_energy_eV": -5.74}}, {"form": "off its site, on the plane, with one Ir site (the tightest) left empty 2.3 Å away", "such_places_per_nm2": 0.79, "r²SCAN": {"site_without_the_guest": {"neighbours": "6 Al at a mean 2.54 Å, 5 Ir at a mean 2.91 Å and 3 O at a mean 3.63 Å", "Voronoi_volume_A3": 14.6}, "guest_off_that_site_A": 2.27, "guest_to_neighbours_A": {"Al": [2.24], "Ir": [2.5], "O": [2.99, 3.01, 3.04, 3.13, 3.2, 3.43]}, "guest_Voronoi_volume_A3": 19.5, "largest_move_of_the_host_A": 0.28, "guest_Bader_charge_e": -0.75, "segregation_energy_eV": -5.08}}, {"form": "off its site, 0.3 Å from the plane, with one Ir site left empty 1.9 Å away", "such_places_per_nm2": 0.79, "r²SCAN": {"site_without_the_guest": {"neighbours": "1 O at a mean 2.27 Å, 5 Al at a mean 2.98 Å and 6 Ir at a mean 2.72 Å", "Voronoi_volume_A3": 15.5}, "guest_off_that_site_A": 1.9, "guest_to_neighbours_A": {"Al": [2.31, 2.83], "Ir": [2.52, 2.56], "O": [2.79, 3.01]}, "guest_Voronoi_volume_A3": 21.2, "largest_move_of_the_host_A": 0.65, "guest_Bader_charge_e": -0.67, "segregation_energy_eV": -4.9}}, {"form": "off its site, on the plane, with one Ir site left empty 2.1 Å away", "such_places_per_nm2": 0.79, "r²SCAN": {"site_without_the_guest": {"neighbours": "6 Al at a mean 2.57 Å and 5 Ir at a mean 2.90 Å", "Voronoi_volume_A3": 15.2}, "guest_off_that_site_A": 2.15, "guest_to_neighbours_A": {"Al": [2.21], "Ir": [2.54, 3.0], "O": [2.97, 3.11, 3.16, 3.2, 3.21, 3.35]}, "guest_Voronoi_volume_A3": 20.5, "largest_move_of_the_host_A": 0.83, "guest_Bader_charge_e": -0.71, "segregation_energy_eV": -4.88}}, {"form": "off its site, on the plane, with one Ir site left empty 1.7 Å away", "such_places_per_nm2": 0.79, "r²SCAN": {"site_without_the_guest": {"neighbours": "6 Al at a mean 2.61 Å, 5 Ir at a mean 2.91 Å and 3 O at a mean 3.71 Å", "Voronoi_volume_A3": 16.1}, "guest_off_that_site_A": 1.7, "guest_to_neighbours_A": {"Ir": [2.45], "Al": [2.52, 2.71], "O": [2.84, 2.92, 3.06, 3.22, 3.49, 3.51], "Si": [3.31, 3.41, 3.97]}, "guest_Voronoi_volume_A3": 20.6, "largest_move_of_the_host_A": 0.28, "guest_Bader_charge_e": -0.71, "segregation_energy_eV": -4.83}}, {"form": "off its site, 0.3 Å from the plane, towards the SiO2, with one Ir site left empty 2.6 Å away", "such_places_per_nm2": 0.79, "r²SCAN": {"site_without_the_guest": {"neighbours": "5 Al at a mean 2.60 Å, 6 Ir at a mean 2.86 Å and 3 O at a mean 3.60 Å", "Voronoi_volume_A3": 15.1}, "guest_off_that_site_A": 2.63, "guest_to_neighbours_A": {"Ir": [2.28, 2.4], "O": [2.89, 2.93, 2.99, 3.11, 3.12, 3.42, 3.5], "Al": [2.99, 3.27, 3.36, 3.43, 3.62]}, "guest_Voronoi_volume_A3": 19.2, "largest_move_of_the_host_A": 0.29, "guest_Bader_charge_e": -0.42, "segregation_energy_eV": -4.35}}], "lowest_form": {"segregation_energy_eV": {"r²SCAN": -5.74, "PBEsol": -5.02, "RPBE": -4.94}, "agreement": "The methods agree on the sign. In r²SCAN, PBEsol and RPBE the interface binds the guest. They span 0.80 eV, or 14% of the largest."}, "cohesion": {"method": "The cell is parted between its two materials by 13 Å of vacuum, with a dipole correction, and relaxed. The change in the work of separation is the guest's energy on the faces less that in its lowest form at the interface (Rice and Wang's measure), so a positive one strengthens it and a negative one embrittles it. This is ideal brittle parting, with no plasticity, and it matters only as far as the guest gathers there. r²SCAN relaxed 5 of the potential's forms on the faces. The two materials stay joined at the cell's second interface.", "lab_check": "This sort missed its lab check, of the sign of a guest's effect on adhesion. With the guest in the lowest form that counted on either face, r²SCAN (in some cases r²SCAN+rVV10) had the right sign in 12 of 13 cases where it lowers a measured adhesion, and in 6 of 11 where it raises one (3 of 11 before we found values on oxides' faces unsound, and stopped counting them). With the guest kept on the wire's face those were 9 of 13 and 9 of 11. Most of the measurements are loose, and a bare face can be far more reactive than a real one.", "doubts": ["The bare oxygen-rich face is far more reactive than a real one, and the lowest way of pairing its oxygens wasn't searched for.", "Some of these results are doubtful; see the notes after them."], "with_the_guest_on_the_face_of_the_wire": {"form": "in place of Ir, 0.2 Å beyond the outermost plane of the face of IrAl", "r²SCAN": {"site_without_the_guest": {"neighbours": "3 Al at a mean 2.38 Å and 2 Ir at a mean 2.79 Å"}, "guest_off_that_site_A": 1.35, "guest_to_neighbours_A": {"Al": [2.38], "Ir": [2.51]}, "largest_move_of_the_host_A": 0.29, "guest_Bader_charge_e": -0.69, "change_in_work_function_eV": 0.0, "segregation_energy_eV": -7.2}, "change_in_work_of_separation_eV_per_guest": {"r²SCAN": -1.46, "PBEsol": -1.73, "RPBE": -1.53}, "at_this_coverage": {"r²SCAN": {"J_m2": -0.18, "percent_of_the_clean_work": -2.9}}, "agreement": "The methods agree on the sign. In r²SCAN, PBEsol and RPBE it lowers the work of this parting, which may not be the easiest. They span 0.27 eV, or 16% of the largest."}, "with_the_guest_on_the_face_of_the_other_material": "No value is given. That parting may be the easier one.", "notes_on_the_results": {"doubts": ["Relaxed again without the guest, the host of the form on the IrAl ends in another form, 1.00 eV below the clean parted cell in r²SCAN. The guest's energies there count from that host. If it takes that form only once the guest has gone, they're too high by as much.", "The clean IrAl parts more easily within itself, so this isn't where the joint would break, and its own atoms may also gain by staying on the other face.", "So its faces are metastable, and the value of a guest that disturbs them is unsure by up to about 3.0 eV."]}}, "structure": {"about": "The lowest form at the interface, relaxed in r²SCAN, in Å, from the guest outwards. The interface is normal to z.", "cell": [[0.0, 8.467, 0.0], [-14.968, 0.0, 0.0], [-0.596, -0.987, 24.381]], "atoms": "Cl 0.00 0.00 0.00; Ir 1.43 1.10 -1.57; Ir -1.46 1.00 -1.64; O 2.80 -0.79 0.83; O -2.88 -0.41 0.92; O -1.71 1.81 1.86; O 1.28 -0.08 2.87; Al 0.34 -3.19 0.43; O 1.01 -2.48 1.84; Al 2.84 -1.30 -1.03; Al -0.15 3.13 -1.02; Si 2.05 -1.33 2.22; Al -3.06 -1.05 -0.87; Al -2.95 1.55 0.66; Al 3.30 0.89 0.43; O 0.07 3.50 0.83; Si -0.61 2.90 2.24; Ir -1.56 -3.11 -1.47; Al -0.02 0.90 -3.67; Ir 1.52 -3.35 -1.67; O 0.52 2.37 3.27; Si -3.11 -1.29 2.31; Ir -1.53 -1.19 -3.61; O -1.83 -1.71 3.26; Ir 1.46 -1.20 -3.67; Si 1.10 1.04 4.01; O 3.70 1.80 1.81; Ir -2.94 3.18 -1.30; Al 3.04 3.10 -1.52; Al 2.91 0.92 -3.65; Al -3.04 0.91 -3.58; Ir 4.41 0.86 -1.68; Al -0.07 -3.30 -3.55; O 3.20 -1.81 3.24; Ir -4.61 0.95 -1.47; O -3.79 -2.66 1.85; Ir -1.53 3.02 -3.69; Ir 1.47 3.03 -3.71; O -4.01 -0.26 3.18; O 0.06 0.52 5.15; Si -1.39 -3.09 4.00; O -1.31 -4.24 2.87; O -4.09 3.04 1.53; Al -3.68 -3.90 0.64; O 2.53 1.30 4.72; O 0.05 -2.89 4.70; O -2.51 1.03 4.96; Ir 4.43 -3.20 -1.68; Al -3.02 -3.28 -3.61; Ir -4.53 -3.14 -1.59; Al 2.96 -3.31 -3.74; Al -0.05 -1.19 -5.70; Ir 4.43 -1.17 -3.74; Ir -4.55 -1.15 -3.64; Si -3.99 0.80 4.40; Si 4.76 2.93 2.22; Ir -1.54 0.92 -5.78; Ir 1.45 0.92 -5.81; Si -1.31 0.71 5.98; Al 5.93 -1.13 -1.53; Si 3.70 -3.18 3.95; Al -6.16 -1.31 -0.86; Al -6.31 0.92 0.47; O 3.95 -4.25 2.77; O -4.60 2.22 3.94; Al -0.04 3.04 -5.75; Al -3.02 -1.18 -5.67; Si -5.30 2.81 2.62; Ir 4.48 3.06 -3.69; Al 2.92 -1.19 -5.76; Ir -4.51 3.06 -3.66; O 5.66 3.41 0.94; O -6.57 -0.81 0.97; O 2.56 -3.72 4.95; O -2.43 -3.58 5.15; Ir 5.90 3.04 -1.28; Si 1.16 -3.47 5.72; Si 3.68 0.68 5.68; Ir -1.53 -3.31 -5.76; Ir 1.44 -3.32 -5.80; O -6.32 1.80 1.92; Al 5.99 -3.42 0.35; O 6.33 -2.37 1.65; Al -6.03 3.17 -1.50; O -1.67 -0.63 6.81; O 6.51 0.02 2.70; O 5.07 0.44 4.90; Al 5.94 0.93 -3.71; Al -6.02 0.95 -3.62; O 3.26 -0.76 6.29; O 5.77 2.45 3.38; Al 2.94 3.04 -5.76; Al -3.02 3.05 -5.74; O 0.71 3.58 6.36; Ir 4.43 0.93 -5.81; O -1.19 1.93 7.03; Ir -4.52 0.94 -5.77; O 1.34 -2.40 6.92; Si 6.25 1.02 3.95; O -4.97 0.26 5.57; O 5.06 -2.92 4.77; O -4.93 -2.92 4.91; Ir 7.43 0.92 -1.65; Al 5.93 -3.27 -3.69; Al -6.01 -3.28 -3.66; Si 7.35 -1.27 2.19; O -6.74 -1.80 3.43; Si -3.82 -3.42 5.96; Al -0.04 0.94 -7.91; Si 2.36 -1.31 7.52; O -6.08 -4.29 2.98; Ir -4.52 -3.30 -5.76; Ir 4.44 -3.31 -5.82; Ir -1.54 -1.18 -7.84; Ir 1.45 -1.20 -7.88; O 3.89 1.70 6.92; Si -6.30 -3.18 4.12; Si -0.13 3.01 7.61; Ir 7.41 -3.23 -1.68; O 1.58 -0.07 8.15; O -3.68 -2.31 7.11; Al 5.94 -1.18 -5.75; Al -6.00 -1.17 -5.73; Ir 7.45 -1.17 -3.71; Si -2.72 -1.26 7.86; Al 2.94 0.93 -7.93; Al -3.04 0.94 -7.90; Ir -1.53 3.05 -7.86; Al -0.05 -3.30 -7.92; Ir 1.45 3.05 -7.89; O -4.30 3.68 6.69; Ir 7.40 3.07 -3.66; Al 5.95 3.05 -5.77; Al -6.03 3.05 -5.72; Si -6.44 0.74 6.03; O -7.36 1.22 4.80; Al -3.01 -3.29 -7.87; O 0.81 2.31 8.72; Al 2.95 -3.30 -7.93; Ir -4.51 -1.18 -7.83; Ir 4.44 -1.18 -7.88; Si 6.11 -3.49 5.85; O 5.65 3.53 6.40; O -3.69 -0.13 8.50; O -0.92 -4.24 8.29; Si 4.73 2.90 7.57; Si 0.96 0.82 9.34; O 3.24 -1.98 8.68; Ir 7.45 0.94 -5.79; O -1.97 -2.01 9.07; Ir 4.44 3.04 -7.89; Ir -4.53 3.06 -7.84; O -6.28 1.95 7.09; O 6.17 -2.49 7.13; O -7.41 -3.66 5.19; O -7.13 -0.53 6.72; O -0.42 0.20 9.82; Si -5.30 3.03 7.77; Al 5.94 0.94 -7.91; Al -6.02 0.94 -7.88; Ir 7.45 -3.30 -5.79; Al -0.06 -1.17 -9.94; O 3.77 -4.46 8.19; Ir -1.55 0.97 -9.96; Ir 1.47 0.93 -9.98; O -4.42 2.31 8.94; Si -1.56 -3.48 9.56; O 5.95 -0.27 8.55; Al 5.93 -3.29 -7.92; Al -6.02 -3.28 -7.89; Si -3.97 0.95 9.63; Al -0.02 3.02 -10.07; Al -3.02 -1.19 -10.01; Si 6.97 -1.28 7.83; Si 3.44 -3.42 9.39; Al 2.95 -1.20 -10.08; Ir -1.53 -3.30 -9.97; Ir 1.45 -3.31 -10.00; O 5.68 2.34 8.76; Al -3.05 3.07 -9.93; O 1.91 0.91 10.67; Ir 7.44 -1.18 -7.85; Al 2.98 3.05 -10.03; Ir -4.53 0.94 -9.96; Ir 4.44 0.92 -10.01; O -2.73 0.89 10.73; O 2.20 -3.92 10.25; Ir 7.45 3.06 -7.86; Si 5.89 0.97 9.59; O -0.54 -3.31 10.83; Ir -4.52 -3.27 -9.92; O -2.78 -4.32 10.15; O -6.26 -4.34 8.47; Ir 4.44 -3.29 -9.98; Al -1.01 0.15 11.44; O -6.97 -1.85 8.96; Al -6.02 -1.17 -9.93; O 4.70 0.72 10.67; Al 5.96 -1.20 -9.99; O 4.70 -3.24 10.43; O -5.09 0.50 10.76; Al 5.96 3.06 -9.99; Al -6.02 3.04 -9.96; Si -6.50 -3.23 9.61; Ir 1.30 -0.97 -11.96; Ir -1.48 -0.97 -11.95; O -5.14 -3.08 10.49; Al 2.39 -0.12 12.06; Ir 7.44 0.95 -9.94; Ir -1.68 3.23 -11.95; Ir 1.56 3.13 -12.02; Al -0.02 -3.40 -12.13; Al -3.72 -0.04 12.18; Al -3.89 -4.07 11.48; Ir -4.60 -1.05 -11.94; Ir 7.44 -3.29 -9.96; Ir 4.56 -1.11 -12.01; Al 2.30 -4.17 11.99; O -7.70 1.06 10.46; Ir -4.50 3.31 -11.92; Ir 4.57 3.31 -11.97; Al -6.68 0.12 11.64; Al 5.90 0.99 -12.17; Al 5.59 -4.18 11.65; O -7.61 -3.69 10.76; Al -6.06 -3.25 -12.08; Ir 7.53 -0.93 -11.95; Ir 7.48 3.18 -11.94"}, "notes_on_the_results": {"doubts": ["The clean interface is only metastable. ", "In r²SCAN, at the interface, the cell without the guest is magnetic, which may be an artefact."]}, "run_times": ["relaxations with the learned potential PET-MAD, which propose the guest's sites, 3 runs (128 to 228 atoms): 66 to 1,061 s each on 16 vCPUs (AMD EPYC, Intel Xeon).", "r²SCAN relaxation, 3 runs (128 atoms): 104 to 295 s each on 8 vCPUs (AMD EPYC, Intel Xeon).", "r²SCAN single point, with a search for lower electronic states, in the DFT code, 7 runs (128 to 228 atoms): 34 to 249 s each on one H200.", "r²SCAN single point, with a search for lower electronic states, in the DFT code, 2 runs (128 atoms): 288 to 322 s each on 16 vCPUs (AMD EPYC, Intel Xeon).", "PBEsol stresses of the perfect crystal, for its lattice, in the DFT code (2 atoms): 8 s on 16 vCPUs (AMD EPYC).", "PBEsol single point, with a search for lower electronic states, in the DFT code, 2 runs (128 atoms): 143 to 253 s each on 16 vCPUs (AMD EPYC, Intel Xeon).", "RPBE stresses of the perfect crystal, for its lattice, in the DFT code (2 atoms): 8 s on 16 vCPUs (AMD EPYC).", "RPBE single point, with a search for lower electronic states, in the DFT code (128 atoms): 104 s on 16 vCPUs (Intel Xeon).", "RPBE single point, with a search for lower electronic states, in the DFT code, 4 runs (128 to 228 atoms): 27 to 86 s each on one H200.", "r²SCAN relaxation, 9 runs (228 atoms): 18 to 52 s each on one H200.", "r²SCAN relaxation, 10 runs (228 atoms): 275 to 693 s each on 16 vCPUs (AMD EPYC, Intel Xeon, Intel Xeon 6975P-C).", "r²SCAN single point, with a search for lower electronic states, in the DFT code, 2 runs (228 atoms): 798 to 929 s each on 32 vCPUs (AMD EPYC, Intel Xeon).", "PBEsol single point, with a search for lower electronic states, in the DFT code, 3 runs (228 atoms): 27 to 55 s each on one H200.", "r²SCAN relaxation, 3 runs (228 to 432 atoms): 25 to 45 s each on one H100.", "r²SCAN single point, with a search for lower electronic states, in the DFT code, 7 runs (128 to 432 atoms): 48 to 236 s each on one H100.", "PBEsol single point, with a search for lower electronic states, in the DFT code, 4 runs (228 atoms): 48 to 59 s each on one H100.", "RPBE single point, with a search for lower electronic states, in the DFT code, 4 runs (228 atoms): 59 to 64 s each on one H100."]}